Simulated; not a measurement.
{"formula": "CaBi2S2F4", "space_group": "I4/mmm", "property": "large polarons", "method": {"name": "r²SCAN, by Fröhlich's model and Feynman's solution of it, from the band masses, the Born charges and the vibrations at Γ", "program": "dft", "known_error": "In our tests on six simple semiconductors and halides, the electrons' coupling lay within 20% of the value that follows from measurements in five (listed by Devreese, arXiv:cond-mat/0004497) and was half of it in CuCl (whose measured phonon we took from memory), and holes, edges of d or f bands and compounds of Pb, Bi or Po weren't tested."}, "notes": ["The values leave out spin–orbit coupling.", "The remaining notes are on the crystal's structure and ground state.", "Without spin–orbit coupling, the gap in r²SCAN of a compound of Pb, Bi or Po can be far wider than the real one, as it is in PbTe and Bi₂Te₃.", "With spin–orbit coupling a gap in r²SCAN is usually too narrow, so it needn't be nearer the real one than the gap without."], "caution": "Some of these results are doubtful; see the notes after them.", "values": {"electron_frohlich_coupling": null, "electron_polaron_binding_meV": null, "electron_polaron_mass_m_e": null, "hole_frohlich_coupling": null, "hole_polaron_binding_meV": null, "hole_polaron_mass_m_e": null, "mean_longitudinal_polar_phonon_meV": null}, "structure": {"cell": {"a": 3.906, "c": 19.394}, "sites": [["Ca", "2a", 0, 0, 0], ["Bi", "4e", 0, 0, 0.3451], ["S", "4e", 0, 0, 0.1995], ["F", "8g", 0, 0.5, 0.0689]], "relaxed_in": "r²SCAN", "starting_structure": "a calculated one, made by putting other elements into a structure from the Materials Project or the Crystallography Open Database and relaxing it with the learned potential PET-OMat"}, "ground_state": {"method": "r²SCAN", "program": "dft", "energy_above_hull_meV_per_atom": 22, "magnetic_order": "none"}, "notes_on_the_results": {"notes": ["A vibration at Γ is imaginary, at 77i cm⁻¹, so the crystal would distort. That vibration's kinetic energy is 48% S, 27% Bi and 21% F. The model can't be solved with that vibration. ε∞, which doesn't depend on the vibrations, is 7.77."]}, "run_times": {"this_property": ["r²SCAN DFPT Γ-point phonons, permittivity and Born charges with their ground state (9 atoms, 100 k-points, 400-point k-mesh for the density and further k-points of its own for the field's response): 30 s on 16 vCPUs (Intel Xeon).", "r²SCAN single point with band energies, 6 runs (9 atoms, 64 k-points): from 4 s (bands at 3 k-points) to 17 s (bands at 98 k-points) on 4 vCPUs (Intel Xeon), summing to 43 s.", "Together these used 11 vCPU-minutes."]}}